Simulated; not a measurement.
{"series": "Ions by the loss of X from MgPhX, in the gas", "what_changes": "the ligand X", "about": "These values are gathered from the members' own records, and the series may have further members that aren't given here. A pair of members is compared in the methods that have both. The methods disagree on it if two put it in opposite orders, each by more than any stated margin, and it's otherwise too close to tell if one is within that margin. Signs are counted likewise. A percentage is null where the mean size is within the margin. Agreement between methods doesn't show that they're right.", "quantities": [{"quantity": "the threshold at 0 K of dissociative attachment, with the electron on what is lost, in eV", "methods_and_checks": ["A threshold is the least energy that an electron has to bring for the parts at rest, with no barrier or resonance calculated, and a negative one means that the step gives out energy. Single points in PySCF, in a triple-zeta basis with diffuse functions (quadruple zeta for CCSD(T)), on ωB97X-D3(BJ) structures, with a shared spin–orbit shift and, unless the value is vertical, zero-point energy. A member may never have been made. Each ion has the lowest form that any start reached. Other isomers weren't searched for, and may lie lower. Thresholds of attachment aren't checked against measurements."], "members": [{"member": "e⁻ + MgCpPh → MgPh + Cp⁻ (X = Cp)", "ωB97M-V": 1.87, "PBE0-D3(BJ)": 1.73, "r²SCAN-D4": 1.77, "B2GP-PLYP-D3(BJ)": 1.78}, {"member": "e⁻ + MgPh2 → MgPh + Ph⁻ (X = Ph)", "ωB97M-V": 2.03, "PBE0-D3(BJ)": 1.96, "r²SCAN-D4": 1.9, "B2GP-PLYP-D3(BJ)": 2.03}, {"member": "e⁻ + MgPhCl → MgPh + Cl⁻ (X = Cl)", "ωB97M-V": 1.31, "PBE0-D3(BJ)": 1.17, "r²SCAN-D4": 1.21, "B2GP-PLYP-D3(BJ)": 1.25, "CCSD(T)": 1.35}], "agreement": {"margin": 0.05, "all methods": {"on_each_member's_sign": {"agree": 3, "disagree": 0}, "on_each_pair's_order": {"agree": 3, "disagree": 0}}, "PBE0-D3(BJ) against ωB97M-V": {"on_each_member's_sign": {"agree": 3, "disagree": 0}, "on_each_pair's_order": {"agree": 3, "disagree": 0}, "mean_difference": -0.117, "mean_absolute_difference_as_percent_of_the_mean_size": 6.7, "mean_absolute_difference_in_changes_between_members_as_percent_of_their_mean_size": 9.7}, "r²SCAN-D4 against ωB97M-V": {"on_each_member's_sign": {"agree": 3, "disagree": 0}, "on_each_pair's_order": {"agree": 3, "disagree": 0}, "mean_difference": -0.11, "mean_absolute_difference_as_percent_of_the_mean_size": 6.3, "mean_absolute_difference_in_changes_between_members_as_percent_of_their_mean_size": 4.2}, "B2GP-PLYP-D3(BJ) against ωB97M-V": {"on_each_member's_sign": {"agree": 3, "disagree": 0}, "on_each_pair's_order": {"agree": 3, "disagree": 0}, "mean_difference": -0.05, "mean_absolute_difference_as_percent_of_the_mean_size": 2.9, "mean_absolute_difference_in_changes_between_members_as_percent_of_their_mean_size": 12.5}}}, {"quantity": "the threshold at 0 K of dissociative ionisation, in eV", "methods_and_checks": ["A threshold is the least energy that an electron has to bring for the parts at rest, with no barrier or resonance calculated, and a negative one means that the step gives out energy. Single points in PySCF, in a triple-zeta basis with diffuse functions (quadruple zeta for CCSD(T)), on ωB97X-D3(BJ) structures, with a shared spin–orbit shift and, unless the value is vertical, zero-point energy. A member may never have been made. Each ion has the lowest form that any start reached. Other isomers weren't searched for, and may lie lower. The check that follows covers only the members that are marked as within it. On 16 measured thresholds of dissociative ionisation (of halomethanes, three hydrides and three carbonyls), ωB97M-V is off by a mean of 0.25 eV (2.1%), which passes the limit of 3% that was set beforehand, as do its trends."], "members": [{"member": "e⁻ + MgCpPh → MgPh⁺ + Cp + 2 e⁻ (X = Cp)", "ωB97M-V": 10.18, "PBE0-D3(BJ)": 10.13, "r²SCAN-D4": 10.13, "B2GP-PLYP-D3(BJ)": 10.18}, {"member": "e⁻ + MgPh2 → MgPh⁺ + Ph + 2 e⁻ (X = Ph)", "ωB97M-V": 9.68, "PBE0-D3(BJ)": 9.53, "r²SCAN-D4": 9.43, "B2GP-PLYP-D3(BJ)": 9.66}, {"member": "e⁻ + MgPhCl → MgPh⁺ + Cl + 2 e⁻ (X = Cl)", "ωB97M-V": 11.42, "PBE0-D3(BJ)": 11.35, "r²SCAN-D4": 11.45, "B2GP-PLYP-D3(BJ)": 11.33, "CCSD(T)": 11.45}], "agreement": {"margin": 0.05, "all methods": {"on_each_member's_sign": {"agree": 3, "disagree": 0}, "on_each_pair's_order": {"agree": 3, "disagree": 0}}, "PBE0-D3(BJ) against ωB97M-V": {"on_each_member's_sign": {"agree": 3, "disagree": 0}, "on_each_pair's_order": {"agree": 3, "disagree": 0}, "mean_difference": -0.09, "mean_absolute_difference_as_percent_of_the_mean_size": 0.9, "mean_absolute_difference_in_changes_between_members_as_percent_of_their_mean_size": 5.7}, "r²SCAN-D4 against ωB97M-V": {"on_each_member's_sign": {"agree": 3, "disagree": 0}, "on_each_pair's_order": {"agree": 3, "disagree": 0}, "mean_difference": -0.09, "mean_absolute_difference_as_percent_of_the_mean_size": 1.1, "mean_absolute_difference_in_changes_between_members_as_percent_of_their_mean_size": 16.1}, "B2GP-PLYP-D3(BJ) against ωB97M-V": {"on_each_member's_sign": {"agree": 3, "disagree": 0}, "on_each_pair's_order": {"agree": 3, "disagree": 0}, "mean_difference": -0.0367, "mean_absolute_difference_as_percent_of_the_mean_size": 0.4, "mean_absolute_difference_in_changes_between_members_as_percent_of_their_mean_size": 5.2}}}, {"quantity": "the threshold at 0 K of dissociative attachment, with the electron on what remains, in eV", "methods_and_checks": ["A threshold is the least energy that an electron has to bring for the parts at rest, with no barrier or resonance calculated, and a negative one means that the step gives out energy. Single points in PySCF, in a triple-zeta basis with diffuse functions (quadruple zeta for CCSD(T)), on ωB97X-D3(BJ) structures, with a shared spin–orbit shift and, unless the value is vertical, zero-point energy. A member may never have been made. Each ion has the lowest form that any start reached. Other isomers weren't searched for, and may lie lower. Thresholds of attachment aren't checked against measurements."], "members": [{"member": "e⁻ + MgCpPh → MgPh⁻ + Cp (X = Cp)", "ωB97M-V": 2.48, "PBE0-D3(BJ)": 2.38, "r²SCAN-D4": 2.44, "B2GP-PLYP-D3(BJ)": 2.55}, {"member": "e⁻ + MgPh2 → MgPh⁻ + Ph (X = Ph)", "ωB97M-V": 1.97, "PBE0-D3(BJ)": 1.79, "r²SCAN-D4": 1.73, "B2GP-PLYP-D3(BJ)": 2.03}, {"member": "e⁻ + MgPhCl → MgPh⁻ + Cl (X = Cl)", "ωB97M-V": 3.72, "PBE0-D3(BJ)": 3.61, "r²SCAN-D4": 3.76, "B2GP-PLYP-D3(BJ)": 3.69, "CCSD(T)": 3.65}], "agreement": {"margin": 0.05, "all methods": {"on_each_member's_sign": {"agree": 3, "disagree": 0}, "on_each_pair's_order": {"agree": 3, "disagree": 0}}, "PBE0-D3(BJ) against ωB97M-V": {"on_each_member's_sign": {"agree": 3, "disagree": 0}, "on_each_pair's_order": {"agree": 3, "disagree": 0}, "mean_difference": -0.13, "mean_absolute_difference_as_percent_of_the_mean_size": 4.8, "mean_absolute_difference_in_changes_between_members_as_percent_of_their_mean_size": 4.6}, "r²SCAN-D4 against ωB97M-V": {"on_each_member's_sign": {"agree": 3, "disagree": 0}, "on_each_pair's_order": {"agree": 3, "disagree": 0}, "mean_difference": -0.08, "mean_absolute_difference_as_percent_of_the_mean_size": 3.9, "mean_absolute_difference_in_changes_between_members_as_percent_of_their_mean_size": 16.0}, "B2GP-PLYP-D3(BJ) against ωB97M-V": {"on_each_member's_sign": {"agree": 3, "disagree": 0}, "on_each_pair's_order": {"agree": 3, "disagree": 0}, "mean_difference": 0.0333, "mean_absolute_difference_as_percent_of_the_mean_size": 2.0, "mean_absolute_difference_in_changes_between_members_as_percent_of_their_mean_size": 5.7}}}]}